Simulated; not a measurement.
{"subject": "Segregation of Ru in place of Sc to the coincidence interface of Al3Sc(111) with O-terminated α-quartz SiO2(0001)", "series": ["Guests in place of Sc at the coincidence interface of Al3Sc(111) with O-terminated α-quartz SiO2(0001), in which the guest changes", "Ru in place of Sc at the interfaces of Al3Sc (L12), in which the other material or the faces that meet changes"], "method": "Plane-wave PAW r²SCAN, at a cutoff of 540 eV, with no spin–orbit coupling, zero-point energy or entropy. The periodic cell has 148 sites and one guest for every 0.87 nm² of the interface, 10.0 Å from its images. Its size is fixed, and its second interface, whose atoms are held, is 15.5 Å away across the Al3Sc. The learned potential PET-MAD proposed forms at the interface from 31 starts. r²SCAN relaxed 5 of those forms, mostly the likeliest to be lowest. The perfect crystal, in a cell of 108 sites, was searched likewise. Throughout, the perfect crystal included, the guest replaces one Sc atom. It may prefer another sort of site, which isn't compared here. A guest beside a vacancy wasn't tried, and a large one may lie lower there. Nor was it tried on the sites of the SiO2 or inside that, where it may lie lower. Relaxations ran to 0.015 eV/Å, looser than the program's default, on 4 k-points with a Gaussian smearing of 0.25 eV. Each energy is a single point on 27 k-points, at a smearing of 0.15 eV, with a search for lower electronic states, extrapolated to no smearing. In those the program solves a few k-points and interpolates to the rest, which isn't its default, and the search's trials take a coarser mesh. The other cells' meshes are about as dense. The other methods are such single points on r²SCAN's lowest structures, scaled to their own volume of Al3Sc: PBEsol (510 eV, lengths × 0.9961) and RPBE (510 eV, lengths × 1.0128). Neighbours are an element's atoms up to 1.25 times as far as its nearest. A Bader charge is left out where the program warned that the basins are ill-defined. A segregation energy is a form's energy less that of the guest's lowest form in the perfect crystal, so a negative one means that the interface binds it. Whether the guest would dissolve or precipitate isn't tested.", "known_errors": "In our tests on 6 cases at interfaces, twice the area moved the lowest segregation energy by 0.04 eV on average (8% of the mean size, and at most 0.11 eV), and the change in the work of separation by 0.07 eV on average (8% of the mean size, and at most 0.18 eV). Harder searches on other potentials found a form over 0.05 eV lower, in the bulk or at the interface, in none of 20 random cases, and on the faces in 4 of 20. None of those tests had a compound wire or SiO2. ", "lab_check": "Too few measurements could be compared to pass or fail our segregation energies at interfaces. Against the only one, a loosely measured enthalpy at Al's interface with Al₂O₃, r²SCAN bound the guest too weakly, by 57% of the measured size.", "clean_interface": {"method": "r²SCAN", "surface_cells_of_wire_and_partner": [3, 4], "angle_between_their_shortest_lattice_vectors_deg": 30.0, "wire_strain_percent": 0, "partner_principal_strains_percent": [1.7, 1.7], "wire_thickness_A": 15.5, "partner_thickness_A": 10.6, "wire_atoms_in_a_full_layer": 12, "wire_atoms_added_at_the_interface": 8, "wires_outer_layers": [{"atoms": 8, "spacing_from_the_partners_first_layer_A": 1.27}], "pairs_across_the_interface": {"Al-O": {"shortest_A": 1.75, "within_2.24_A": {"pairs_per_nm2": 10.4, "mean_A": 1.86}}, "Al-Si": {"shortest_A": 2.98}, "Sc-O": {"shortest_A": 2.05, "within_2.83_A": {"pairs_per_nm2": 6.9, "mean_A": 2.21}}, "Sc-Si": {"shortest_A": 3.06, "within_3.37_A": {"pairs_per_nm2": 2.3, "mean_A": 3.07}}}, "parted_face": "The faces keep the interface's own arrangement or number of atoms, so they aren't both perfect.", "work_of_parting_one_layer_within_the_wire_J_m2": 2.08, "bonds_that_the_partners_bare_face_formed_A": {"O-O": [1.46, 1.61, 1.62]}, "partner": "Every layer of it has distorted, by 0.23 to 0.9 Å.", "found_by": "learned potentials' searches over translations and the number of the wire's formula units, with the lowest forms relaxed in r²SCAN. The orientation and termination were chosen, and the interface was kept sharp."}, "in_the_perfect_crystal": [{"form": "in place of Sc", "r²SCAN": {"site_without_the_guest": {"neighbours": "12 Al at a mean 2.89 Å", "Voronoi_volume_A3": 17.1}, "guest_off_that_site_A": 0.52, "guest_to_neighbours_A": {"Al": [2.5, 2.5, 2.54, 2.76, 2.76, 2.81, 2.82, 2.86, 2.87]}, "guest_Voronoi_volume_A3": 15.7, "largest_move_of_the_host_A": 0.13, "guest_Bader_charge_e": -2.84}}], "at_the_interface": [{"form": "off its site, 1.6 Å from the plane, with one Sc site (the roomiest) left empty 3.3 Å away", "such_places_per_nm2": 1.15, "r²SCAN": {"site_without_the_guest": {"neighbours": "11 Al at a mean 2.96 Å, 2 O at a mean 3.75 Å and 5 Sc at a mean 4.07 Å", "Voronoi_volume_A3": 19.4}, "guest_off_that_site_A": 3.26, "guest_to_neighbours_A": {"Al": [2.36, 2.41, 2.44, 2.46, 2.47, 2.47, 2.53]}, "guest_Voronoi_volume_A3": 13.8, "largest_move_of_the_host_A": 0.77, "guest_Bader_charge_e": -4.72, "segregation_energy_eV": -1.03}}, {"form": "in place of Sc, 3.1 Å from the plane", "such_places_per_nm2": 1.15, "r²SCAN": {"site_without_the_guest": {"neighbours": "11 Al at a mean 2.86 Å", "Voronoi_volume_A3": 17.1}, "guest_off_that_site_A": 0.56, "guest_to_neighbours_A": {"Al": [2.46, 2.49, 2.53, 2.58, 2.61, 2.65, 2.81, 2.97, 3.03]}, "guest_Voronoi_volume_A3": 15.1, "largest_move_of_the_host_A": 0.4, "segregation_energy_eV": -0.69}}, {"form": "in place of Sc, 3.1 Å from the plane", "such_places_per_nm2": 1.15, "r²SCAN": {"site_without_the_guest": {"neighbours": "11 Al at a mean 2.86 Å", "Voronoi_volume_A3": 17.3}, "guest_to_neighbours_A": {"Al": [2.55, 2.58, 2.64, 2.73, 2.75, 2.8, 2.81, 2.82, 2.83, 2.88, 3.02]}, "guest_Voronoi_volume_A3": 15.4, "largest_move_of_the_host_A": 0.31, "segregation_energy_eV": -0.49}}, {"form": "off its site, 1.2 Å from the plane, with one Sc site (the tightest) left empty 3.3 Å away", "such_places_per_nm2": 1.15, "r²SCAN": {"site_without_the_guest": {"neighbours": "3 O at a mean 2.12 Å", "Voronoi_volume_A3": 17.0}, "guest_off_that_site_A": 3.27, "guest_to_neighbours_A": {"O": [2.34], "Al": [2.36, 2.4, 2.48, 2.55, 2.57, 2.85], "Sc": [2.94], "Si": [3.16]}, "guest_Voronoi_volume_A3": 14.4, "largest_move_of_the_host_A": 0.97, "guest_Bader_charge_e": -3.37, "segregation_energy_eV": -0.02}}, {"form": "in place of Sc, 1.3 Å from the plane", "such_places_per_nm2": 1.15, "r²SCAN": {"site_without_the_guest": {"neighbours": "2 O at a mean 2.13 Å and 6 Al at a mean 2.97 Å", "Voronoi_volume_A3": 18.4}, "guest_off_that_site_A": 1.47, "guest_to_neighbours_A": {"Al": [2.38, 2.43, 2.52, 2.54, 2.56], "O": [2.43], "Sc": [2.88], "Si": [3.16]}, "guest_Voronoi_volume_A3": 15.2, "largest_move_of_the_host_A": 0.59, "segregation_energy_eV": 0.22}}], "lowest_form": {"segregation_energy_eV": {"r²SCAN": -1.03, "PBEsol": -0.79, "RPBE": -0.75}, "agreement": "The methods agree on the sign. In r²SCAN, PBEsol and RPBE the interface binds the guest. They span 0.28 eV, or 27% of the largest."}, "cohesion": {"method": "The cell is parted between its two materials by 13 Å of vacuum, with a dipole correction, and relaxed. The change in the work of separation is the guest's energy on the faces less that in its lowest form at the interface (Rice and Wang's measure), so a positive one strengthens it and a negative one embrittles it. This is ideal brittle parting, with no plasticity, and it matters only as far as the guest gathers there. r²SCAN relaxed 3 of the potential's forms on the faces. The two materials stay joined at the cell's second interface.", "lab_check": "This sort missed its lab check, of the sign of a guest's effect on adhesion. With the guest in the lowest form that counted on either face, r²SCAN (in some cases r²SCAN+rVV10) had the right sign in 12 of 13 cases where it lowers a measured adhesion, and in 6 of 11 where it raises one (3 of 11 before we found values on oxides' faces unsound, and stopped counting them). With the guest kept on the wire's face those were 9 of 13 and 9 of 11. Most of the measurements are loose, and a bare face can be far more reactive than a real one.", "doubts": ["The bare oxygen-rich face is far more reactive than a real one, and the lowest way of pairing its oxygens wasn't searched for.", "Some of these results are doubtful; see the notes after them."], "with_the_guest_on_the_face_of_the_wire": {"form": "in place of Sc, 0.7 Å beneath the outermost plane of the face of Al3Sc, though open to the vacuum", "r²SCAN": {"site_without_the_guest": {"neighbours": "7 Al at a mean 2.90 Å"}, "guest_off_that_site_A": 0.69, "guest_to_neighbours_A": {"Al": [2.42, 2.44, 2.52, 2.54, 2.59, 2.67, 2.73]}, "largest_move_of_the_host_A": 0.46, "guest_Bader_charge_e": -3.73, "change_in_work_function_eV": 0.31, "segregation_energy_eV": -1.49}, "change_in_work_of_separation_eV_per_guest": {"r²SCAN": -0.47, "PBEsol": -0.65, "RPBE": -0.55}, "at_this_coverage": {"r²SCAN": {"J_m2": -0.09, "percent_of_the_clean_work": -1.4}}, "agreement": "The methods agree on the sign. In r²SCAN, PBEsol and RPBE it lowers the work of this parting, which may not be the easiest. They span 0.18 eV, or 28% of the largest."}, "with_the_guest_on_the_face_of_the_other_material": "No value is given. That parting may be the easier one.", "notes_on_the_results": {"doubts": ["In r²SCAN, PBEsol and RPBE, on the faces, the cell without the guest is magnetic, and the guest can change its moments.", "The clean Al3Sc parts more easily within itself, so this isn't where the joint would break, and its own atoms may also gain by staying on the other face.", "So its faces are metastable, and the value of a guest that disturbs them is unsure by up to about 3.8 eV."]}}, "structure": {"about": "The lowest form at the interface, relaxed in r²SCAN, in Å, from the guest outwards. The interface is normal to z.", "cell": [[8.669, 5.005, 0.0], [-8.669, 5.005, 0.0], [-0.989, 0.614, 26.076]], "atoms": "Ru 0.00 0.00 0.00; Al -0.04 1.61 -1.73; Al 1.36 -0.95 -1.75; Al -0.05 -2.13 1.20; Al 2.39 -0.11 0.58; Al -1.70 -1.06 -1.45; Al 0.27 2.21 1.08; Al -2.02 0.84 1.26; O -1.15 2.30 2.33; O -1.68 -2.38 1.99; O 0.97 -2.37 2.63; Sc -3.02 1.42 -1.55; Sc -0.21 -3.46 -1.58; O 1.72 2.65 2.16; O 1.36 0.33 3.57; O -2.88 -0.04 2.54; Si -2.14 -1.31 3.15; O 3.45 0.73 1.97; Si 2.40 1.44 3.04; Al 1.26 0.65 -3.98; Al -1.66 0.63 -3.94; Al -0.23 -1.87 -3.94; O -1.00 -0.84 4.19; Al 1.22 3.98 -1.58; Al 4.13 -1.03 -1.35; Si 0.34 -0.13 4.74; Al -4.51 1.93 0.60; Al -4.64 -1.15 -1.31; Si 2.13 -3.33 3.09; Si -1.80 3.62 3.02; Sc -0.25 3.16 -3.98; Sc 2.68 -1.92 -3.93; Sc -3.11 -1.86 -3.86; O -3.20 -2.36 3.82; Al 4.06 0.63 -3.76; Al 2.66 3.10 -3.79; O -0.02 1.23 5.56; O 3.08 2.06 4.36; Sc 5.47 1.32 1.42; O -3.22 3.17 3.65; Al 5.48 1.45 -1.46; O 3.05 -2.72 4.26; O 1.04 -1.20 5.73; Al 1.23 -4.40 -3.91; O -5.59 1.20 1.84; Al -4.58 0.59 -3.86; O -0.91 4.36 4.16; Sc -0.26 -0.22 -6.32; Al -5.99 1.38 -1.58; Sc -6.48 -0.57 1.07; Al 1.19 2.28 -6.27; Al 2.64 -0.22 -6.25; O 0.30 -3.78 5.70; O 1.07 3.70 5.67; O 6.64 -0.27 1.84; Al -1.70 2.28 -6.29; Al 1.18 -2.73 -6.26; Si 0.65 2.37 6.49; Si 4.44 -2.21 4.85; Al -3.15 -0.23 -6.25; Si -4.25 -2.39 5.04; O -3.62 1.64 5.81; Al -1.72 -2.72 -6.26; Al 5.54 -1.89 -3.91; O 4.13 -0.86 5.67; Si 0.67 -2.49 6.63; O -4.42 -0.90 5.61; Al 6.95 -1.00 -1.61; O -2.38 -0.21 7.15; Si -3.82 0.24 6.60; O 2.00 1.79 7.16; Al 4.08 2.28 -6.21; O -0.62 -2.13 7.53; Al 4.09 -2.74 -6.26; Al 6.95 0.64 -3.88; O -7.14 0.23 3.59; O 4.96 1.60 6.17; O -0.40 2.78 7.63; Al 8.11 -0.14 0.57; Si 4.82 0.10 6.76; O 1.93 -2.79 7.59; Sc 5.52 -0.22 -6.25; Si -1.66 -1.14 8.27; Sc -6.03 -0.23 -6.25; Al 1.16 -1.06 -8.62; Al -0.28 1.43 -8.65; Al -1.73 -1.07 -8.66; O 3.88 0.18 8.08; Si 2.72 1.24 8.49; Sc 2.61 1.41 -8.59; Si -1.54 3.74 8.24; O -4.88 0.39 7.80; Sc -3.16 1.44 -8.63; Sc -0.27 -3.56 -8.62; O -0.93 -0.12 9.31; O 6.27 -0.52 7.09; Si -8.19 -0.11 4.79; Al 1.16 3.93 -8.61; O 1.62 0.50 9.40; Al 4.07 -1.07 -8.58; O -2.76 -2.03 9.00; Al 2.62 -3.59 -8.57; O -2.51 2.74 9.06; Al -4.59 -1.10 -8.60; O 3.35 2.45 9.32; Si 0.24 0.52 10.20; Al 5.51 1.44 -8.64; O -0.88 4.91 9.10; Al 8.41 -0.21 -6.28; Si -5.90 1.31 8.65; O -0.04 -2.91 10.47; Si -4.00 -1.97 10.05; O -0.23 1.88 10.94; O -5.02 2.26 9.65; Al 6.95 -1.06 -8.64; Al 1.21 0.57 -11.07; Al -1.75 0.58 -11.00; Al -0.27 -1.88 -11.01; Si -3.57 2.62 10.26; Sc 2.57 -1.96 -10.85; O -4.28 -0.50 10.57; Sc -0.29 3.02 -11.06; O 0.42 -0.42 11.56; Al 2.60 3.09 -10.85; Al 4.07 0.56 -10.93; Sc -3.19 -1.87 -11.11; O -6.96 0.39 9.47; Al -4.64 0.61 -10.88; Al 1.14 -4.45 -10.92; O -3.05 1.57 11.48; Al 0.08 -2.21 12.13; O 5.19 -1.06 11.20; O 0.07 4.70 11.50; Al 5.45 -1.90 -11.02; O 5.07 2.05 11.31; Al 0.17 2.94 12.36; Sc -1.37 0.45 12.67; Al -4.27 0.18 12.22; Al 6.90 0.61 -10.99; Al 1.70 0.23 12.89; Al -2.58 -2.18 12.71; Si -8.46 0.58 10.08; Sc 4.49 0.41 12.58; Al 2.88 -2.25 12.92; Al -2.87 2.97 12.80; Al 2.72 2.76 12.93; Sc -7.04 0.32 12.94; Al 7.48 0.45 12.94"}, "run_times": ["relaxations with the learned potential PET-MAD, which propose the guest's sites, 3 runs (108 to 148 atoms): 72 to 534 s each on 16 vCPUs (AMD EPYC, Intel Xeon).", "r²SCAN relaxation, 11 runs (108 to 148 atoms): 58 to 992 s each on 8 vCPUs (AMD EPYC, Intel Xeon).", "r²SCAN single point, with a search for lower electronic states, in the DFT code, 2 runs (108 atoms): 312 to 735 s each on 8 vCPUs (AMD EPYC, Intel Xeon).", "PBEsol stresses of the perfect crystal, for its lattice, in the DFT code (4 atoms): 5 s on 16 vCPUs (AMD EPYC).", "PBEsol single point, with a search for lower electronic states, in the DFT code, 2 runs (108 atoms): 146 to 181 s each on 8 vCPUs (AMD EPYC, Intel Xeon).", "RPBE stresses of the perfect crystal, for its lattice, in the DFT code (4 atoms): 5 s on 16 vCPUs (AMD EPYC).", "RPBE single point, with a search for lower electronic states, in the DFT code, 2 runs (108 atoms): 125 to 171 s each on 8 vCPUs (AMD EPYC).", "r²SCAN single point, with a search for lower electronic states, in the DFT code, 2 runs (148 atoms): 32 to 56 s each on one H200.", "r²SCAN single point, with a search for lower electronic states, in the DFT code, 5 runs (148 atoms): 393 to 780 s each on 16 vCPUs (AMD EPYC, Intel Xeon).", "PBEsol single point, with a search for lower electronic states, in the DFT code (148 atoms): 342 s on 16 vCPUs (Intel Xeon Platinum 8488C).", "PBEsol single point, with a search for lower electronic states, in the DFT code, 2 runs (148 atoms): 16 to 32 s each on one H200.", "RPBE single point, with a search for lower electronic states, in the DFT code (148 atoms): 353 s on 16 vCPUs (Intel Xeon Platinum 8488C).", "RPBE single point, with a search for lower electronic states, in the DFT code, 2 runs (148 atoms): 18 to 41 s each on one H200.", "r²SCAN relaxation (148 atoms): 34 s on one H200.", "r²SCAN relaxation, 5 runs (148 atoms): 500 to 1,483 s each on 16 vCPUs (AMD EPYC, Intel Xeon).", "r²SCAN relaxation (148 atoms): 33 s on one H100.", "r²SCAN single point, with a search for lower electronic states, in the DFT code, 2 runs (148 atoms): 64 to 70 s each on one H100.", "PBEsol single point, with a search for lower electronic states, in the DFT code, 2 runs (148 atoms): 36 to 40 s each on one H100.", "RPBE single point, with a search for lower electronic states, in the DFT code, 2 runs (148 atoms): 43 s each on one H100."]}